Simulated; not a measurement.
{"material": "amorphous Y₅₀Si₂₉Zr₂₁ oxide", "nominal_atomic_percent": {"O": 63.64, "Si": 10.55, "Y": 18.18, "Zr": 7.64}, "how_its_cells_were_made": "The learned potential PET-MAD-S 1.6 cooled 6 melts of about 99 atoms (starting temperature 3900 to 4300 K) at 85 to 96 K/ps, with its pressure corrected to DFT's, to 45% of their starting temperature, and then to 300 K in a few ps. VASP, in r²SCAN+rVV10 without spin, then relaxed each glass's atoms and volume at 0 K. Springs kept the hot anions from pairing. So fast a quench leaves more disorder than a real glass has, and the composition may really crystallise or unmix.", "cell": "Number 1 of 6. One cell's values scatter about the glass's.", "atoms_in_the_cell": {"O": 63, "Si": 10, "Y": 18, "Zr": 8}, "structure": {"method": "A learned potential's quench, last relaxed in r²SCAN+rVV10 by our DFT code.", "cubic_cell_side_angstrom": 10.943, "positions_angstrom": {"O": [[9.7, 8.88, 6.1], [9.63, 1.01, 8.69], [0.23, 10.04, 9.74], [4.11, 5.97, 3.69], [9.23, 1.22, 0.45], [5.78, 0.11, 7.63], [10.39, 5.6, 6.6], [0.44, 10.51, 7.2], [5.37, 5.24, 7.67], [7.04, 1.48, 9.88], [6.0, 5.91, 1.87], [6.52, 2.54, 1.6], [0.94, 3.59, 1.49], [1.96, 6.43, 9.54], [4.04, 3.62, 5.07], [5.94, 7.61, 5.26], [5.34, 0.26, 2.48], [6.73, 3.97, 4.1], [7.58, 9.32, 4.45], [1.22, 6.79, 3.18], [1.36, 3.9, 4.61], [2.3, 2.14, 6.45], [4.08, 1.22, 0.38], [8.84, 6.91, 4.18], [7.1, 4.15, 10.36], [0.59, 7.9, 7.87], [7.12, 8.46, 7.63], [8.65, 9.15, 10.75], [3.82, 9.06, 2.72], [9.14, 6.75, 9.52], [3.61, 6.92, 6.4], [3.05, 1.19, 3.54], [0.39, 0.63, 4.54], [8.02, 0.2, 6.55], [0.24, 5.99, 0.92], [6.04, 10.06, 10.24], [9.49, 4.05, 0.24], [4.2, 2.0, 8.83], [6.87, 2.51, 6.28], [2.42, 4.52, 7.05], [1.33, 8.37, 0.75], [6.49, 8.89, 2.05], [1.38, 1.27, 8.97], [8.26, 1.77, 4.02], [1.01, 3.96, 9.51], [3.5, 9.71, 10.89], [1.33, 0.39, 1.63], [7.75, 5.76, 6.57], [1.34, 8.87, 5.48], [8.95, 4.13, 8.24], [9.06, 3.78, 5.45], [6.78, 7.26, 10.27], [3.26, 10.03, 8.12], [4.07, 4.02, 1.76], [5.77, 0.61, 4.99], [8.49, 6.82, 1.2], [8.83, 10.35, 2.47], [4.27, 7.65, 9.07], [4.01, 9.57, 5.26], [10.36, 8.37, 2.27], [3.69, 4.33, 9.65], [9.74, 4.52, 2.73], [3.61, 6.5, 1.11]], "Si": [[0.26, 8.91, 6.68], [0.62, 7.4, 1.78], [2.54, 3.58, 5.68], [6.55, 0.87, 6.38], [4.46, 5.58, 2.17], [9.03, 4.74, 6.75], [0.15, 0.29, 8.67], [10.56, 4.48, 1.33], [8.33, 7.55, 10.69], [7.73, 2.96, 4.92]], "Y": [[10.69, 5.56, 4.38], [9.27, 10.91, 4.68], [7.73, 10.32, 8.75], [2.26, 0.06, 5.65], [2.31, 4.91, 0.25], [2.95, 7.74, 4.38], [10.51, 10.26, 0.91], [4.88, 8.71, 7.15], [0.02, 5.81, 8.78], [5.26, 2.99, 10.63], [7.19, 0.36, 1.11], [5.1, 8.14, 0.43], [5.03, 2.33, 3.33], [5.42, 5.41, 5.46], [2.03, 8.64, 9.57], [7.13, 5.67, 8.84], [1.11, 2.03, 3.11], [7.6, 4.51, 1.69]], "Zr": [[3.28, 10.83, 1.69], [8.35, 8.29, 2.69], [8.74, 2.5, 9.95], [3.57, 5.97, 8.23], [4.41, 0.1, 9.46], [7.88, 7.83, 5.86], [5.55, 9.73, 3.85], [2.41, 2.89, 8.5]]}}, "density": {"method": "The volume that VASP's r²SCAN+rVV10 gave after the learned potential's quench.", "known_error": "It was 4% from the measured density (root mean square) in 45 oxide glasses and dense films.", "g_per_cm3": 4.59}, "thermal_conductivity": {"method": "Calculated by the harmonic theory of Allen and Feldman, in r²SCAN+rVV10 without spin, by our plane-wave PAW DFT code. That relaxed the cell's atoms again at its volume, to 0.003 eV/Å, and found its force constants by perturbation theory, at 500 eV and Γ. They were interpolated to 4×4×4 wavevectors, with the long-ranged forces of the Born charges. A mode's diffusivity sums its couplings to the others by the heat flux, and we gave that sum's delta function a Gaussian's standard deviation of 1.2 meV, which is four spacings of the lower half of the modes. The modes have Bose–Einstein statistics, and the structure is frozen at every temperature. Anharmonicity, the long free paths of sound waves, any electrons' heat and a film's interfaces are left out.", "known_error": "It usually reads low, and it failed its check on films. For about 55 bulk oxide glasses at room temperature, it gave a median 0.8 of the measured value, and 0.65 to 1.1 for eight in ten. About a quarter of those were measured as diffusivities, which we multiplied by our own heat capacities. For 19 oxide and nitride films the median was 0.8 too, but that range was 0.5 to 1.6, and it predicted the changes between one laboratory's films no better than assuming none. In–Zn and In–Ga–Zn oxides read 0.45 to 0.75, and no oxide of Hf or Zr could be checked. Other temperatures are nearly unchecked, and the cold values can be much lower still, as Si₃N₄'s was at 100 K.", "at_300_k_w_per_m_k": 0.847, "along_x_y_and_z_at_300_k_w_per_m_k": [0.867, 0.838, 0.838], "by_temperature_w_per_m_k": {"100 K": 0.442, "150 K": 0.605, "200 K": 0.717, "250 K": 0.794, "300 K": 0.847, "400 K": 0.914, "500 K": 0.952, "600 K": 0.974}}, "dielectric_response": {"method": "Perturbation theory in r²SCAN+rVV10 by our DFT code, on a shifted 2×2×2 mesh, with the ions' part from the harmonic modes at Γ. One soft mode can dominate that part in a cell.", "known_error": "These weren't themselves checked against measurements. In 356 oxide cells both constants were a median 2% above those of a method in VASP, whose static constant erred by about 25% against measured oxides. That one was 1.6 to 1.8 times too high for five of nine films with much La or Zr, and only 0.4 to 0.6 of the four highest measured constants, those of Nb₂O₅, SrTa₂O₆, LaLuO₃ and a bismuth borate.", "electronic_dielectric_constant": 3.58, "static_dielectric_constant": 13.6, "mean_born_charges_e": {"O": -2.19, "Si": 3.29, "Y": 3.76, "Zr": 4.69}}, "run_times": ["r²SCAN+rVV10 relaxation, perturbation theory with a field and Allen–Feldman sums in our DFT code (99 atoms): 505 s on 16 vCPUs (AMD EPYC)."]}